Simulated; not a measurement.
{"formula": "Ba4Ti3O10", "space_group": "Fmm2", "property": "surface energy and band edges", "of": {"face": "(1 1 0)", "termination": "half a plane of O, with half a plane of O at 0.77 Å, BaO at 1.00 Å, Ti at 1.37 Å, half a plane of O at 1.53 Å and BaO at 1.76 Å beneath it as cut"}, "method": {"name": "r²SCAN on a slab, with HSE06 for the band edges that are marked so", "program": "dft", "known_error": "In our tests on ten faces, ionisation energies were on average 0.4 eV off in HSE06 and 0.8 in r²SCAN, and up to 1.1 and 1.7 too low (MgO), and seven faces' affinities 0.3 and 0.4 eV off on average, and up to 0.9 and 1.2; the surface energy is untested."}, "notes": ["The cut isn't flat, but goes round some atoms.", "The cut breaks 25.9 Ba–O (2.73 to 2.85 Å) and 7.1 Ti–O (2.16 to 2.18 Å) bonds per nm², for the two new faces together.", "The slab is bare and stoichiometric. A learned potential (PET-OMat) chose its cut and starting positions, from which r²SCAN relaxed it, with its middle held. A reconstruction may have been missed.", "The remaining notes are on the crystal's structure and ground state.", "The gap in r²SCAN is typically 20 to 30% too narrow, by our tests."], "values": {"surface_energy_J_per_m2": 1.08, "ionisation_energy_eV": 5.63, "electron_affinity_eV": 2.9, "ionisation_energy_hse06_eV": 6.34, "electron_affinity_hse06_eV": 2.5, "gap_at_face_eV": 2.73, "tensile_surface_stress_averaged_over_directions_N_per_m": -0.5, "outer_atoms_move_out_from_slab_middle_A": {"O": -0.26}}, "structure": {"cell": {"a": 5.701, "b": 29.168, "c": 5.722}, "sites": [["Ba", "8c", 0, 0.0677, 0], ["Ba", "8c", 0, 0.2016, 0.0016], ["Ti", "4a", 0, 0, 0.4855], ["Ti", "8c", 0, 0.1374, 0.4879], ["O", "8c", 0, 0.068, 0.5158], ["O", "8c", 0, 0.2036, 0.5152], ["O", "8d", 0.244, 0, 0.2691], ["O", "16e", 0.2446, 0.1369, 0.2669]], "relaxed_in": "r²SCAN", "starting_structure": "a calculated one from the Materials Project", "slab": {"atoms": 102, "thickness_A": 16.8, "surface_cell": {"a": 5.72, "b": 14.86, "gamma": 90.0}}}, "ground_state": {"method": "r²SCAN", "program": "dft", "energy_above_hull_meV_per_atom": 3, "magnetic_order": "none"}, "run_times": {"this_property": ["The learned potential PET-OMat, first guess at the structure, which DFT may not use (17 atoms): 9 s on 4 vCPUs (Intel Xeon).", "The learned potential PET-OMat, screening and relaxations of candidate slabs, 4 runs: from 85 s (at most 128 atoms, 1 face) to 4.2 min (at most 128 atoms, 13 faces) on 16 vCPUs (AMD EPYC), summing to 11 min.", "r²SCAN relaxation in a fixed cell (17 atoms, 16 k-points, cell with vacuum, 6 steps): 19 s on 4 vCPUs (AMD EPYC).", "r²SCAN relaxation in a fixed cell, 5 runs (cell with vacuum): from 15 s (34 atoms, 16 k-points, 2 steps) to 2.7 min (102 atoms, 9 k-points, 7 steps) on 16 vCPUs (AMD EPYC), summing to 7.0 min.", "r²SCAN single point, 6 runs: from 12 s (17 atoms, 9 k-points, cell with vacuum) to 39 s (34 atoms, 25 k-points, cell with vacuum) on 4 vCPUs (AMD EPYC), summing to 2.5 min.", "r²SCAN single point, 6 runs (cell with vacuum): from 21 s (68 atoms, 3 k-points) to 91 s (102 atoms, 8 k-points) on 16 vCPUs (AMD EPYC), summing to 5.0 min.", "r²SCAN single point with band energies, 3 runs (cell with vacuum): from 46 s (34 atoms, 25 k-points, bands at 34 k-points) to 3.5 min (102 atoms, 8 k-points, bands at 18 k-points) on 16 vCPUs (AMD EPYC), summing to 7.5 min.", "r²SCAN single point with band energies, 2 runs (17 atoms, bands at 1 k-point): 9 s (25 k-points) and 16 s (49 k-points) on 4 vCPUs (AMD EPYC).", "HSE06 single point with band energies (17 atoms, 49 k-points, bands at 4 k-points): 38 s on 16 vCPUs (AMD EPYC).", "HSE06 single point, 3 runs (cell with vacuum): from 39 s (17 atoms, 9 k-points) to 81 min (68 atoms, 3 k-points) on 16 vCPUs (AMD EPYC), summing to 1.7 h.", "Together these used 36 vCPU-hours.", "These runs were for 3 cuts of its faces together."]}}